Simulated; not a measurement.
{"formula": "VMoRh6", "space_group": "P-6m2", "property": "electric field gradients and quadrupole couplings", "method": {"name": "r²SCAN", "program": "dft", "known_error": "In our tests on 74 crystals, 83 quadrupole couplings of various elements lay typically 10% from the measured ones, and within 25% four times in five, though small ones can be far off."}, "notes": ["The gradients are for atoms at rest. Vzz is the tensor's principal value of largest size. A coupling is the size of eQVzz/h, for the isotope's tabulated quadrupole moment Q (Stone, IAEA, INDC(NDS)-0833, 2021). A site's number counts its element's sites in the structure's order."], "caution": "Some of these results are doubtful; see the notes after them.", "values": {"sites": {"V": {"Vzz_1e21_V_per_m2": -1.45, "asymmetry": 0.0, "Vzz_axis": "along c", "isotope": "51V", "quadrupole_coupling_size_MHz": 1.82, "highest_NQR_line_MHz": 0.391}, "Mo": {"Vzz_1e21_V_per_m2": -2.43, "asymmetry": 0.0, "isotope": "95Mo", "quadrupole_coupling_size_MHz": 1.29, "highest_NQR_line_MHz": 0.388}, "Rh1": {"Vzz_1e21_V_per_m2": 1.67, "asymmetry": 0.97}, "Rh2": {"Vzz_1e21_V_per_m2": 2.47, "asymmetry": 0.63}}}, "structure": {"cell": {"a": 5.425, "c": 4.306}, "sites": [["V", "1a", 0, 0, 0], ["Mo", "1d", "1/3", "2/3", 0.5], ["Rh", "3j", 0.5001, 0.4999, 0], ["Rh", "3k", 0.8342, 0.1658, 0.5]], "relaxed_in": "r²SCAN", "starting_structure": "a calculated one from the Open Quantum Materials Database"}, "ground_state": {"method": "r²SCAN", "program": "dft", "energy_above_hull_meV_per_atom": 0, "magnetic_order": "none"}, "notes_on_the_results": {"notes": ["By Löwdin's projections, V's d orbitals hold 3.78 electrons, and dxy + dx²−y² − (dxz + dyz)/2 − dz² is −0.06, with z along the axis of Vzz. These counts move charge from anions to cations, so they compare only between sites with like neighbours, and to about 0.03 electron. A positive imbalance makes Vzz more positive, but uneven p orbitals, which aren't counted, often outweigh it.", "At Mo, Rh1 and Rh2, a coarser mesh of k-points may change the gradient by up to a quarter, or by 0.04 × 10²¹ V/m² where it is small.", "Where the asymmetry is near 1, Vzz's sign and axis say little."]}, "run_times": {"this_property": ["r²SCAN single point with electric field gradients (8 atoms, 4,275 k-points): 23 s on 16 vCPUs (AMD EPYC).", "r²SCAN single point with electric field gradients (8 atoms, 2,160 k-points): 44 s on 4 vCPUs (AMD EPYC).", "r²SCAN single point (8 atoms, 972 k-points): 34 s on 4 vCPUs (AMD EPYC).", "Together these used 11 vCPU-minutes."]}}